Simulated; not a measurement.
{"formula": "AgS3Br", "space_group": "P-1", "property": "effective masses", "method": {"name": "r²SCAN+rVV10 without spin–orbit coupling or phonons, as the bare bands' conductivity masses, averaged over each edge's carriers at 300 K", "program": "The DFT code and BoltzTraP2 26.3.1", "known_error": "In our tests against HSE06 with spin–orbit coupling, r²SCAN's mean masses were 8% off for the electrons of 12 semiconductors and 13% off for the holes of nine, which were mostly too light."}, "notes": ["A carrier's mass is the harmonic mean over directions.", "The distance to the next band is the least at one k-point, among the states within 0.1 eV of the edge.", "Values are capped at 50 mₑ. A heavier mass is only rough, and the interpolation's noise can make it far too light.", "Coordinates of k are in the reciprocal axes of the conventional cell.", "The remaining notes are on the crystal's structure and ground state.", "r²SCAN+rVV10 puts Cu's and Ag's filled d levels too high, so such a compound's gap is typically 0.6 to 1.1 eV too narrow, and can close."], "caution": "The crystal's structure or ground state is in some doubt; see the notes after the results.", "values": {"electron_mass_mₑ": 0.96, "electron_masses_by_direction_mₑ": {"at 19° from [110]": 0.55, "at 20° from [1−10]": 0.77, "normal to the ab plane": "over 50"}, "electron_mass_within_layers_mₑ": 0.64, "electron_density_of_states_mass_mₑ": 1.6, "effective_density_of_conduction_states_at_300_K_per_cm3": 5.1e+19, "conduction_bottom_at": "Γ", "distance_to_the_next_conduction_band_eV": 1.31, "hole_mass_mₑ": 1.6, "hole_masses_by_direction_mₑ": {"at 5° from [1−10]": 1.1, "at 5° from [110]": 1.2, "at 2° from the normal to the ab plane": 19}, "hole_mass_within_layers_mₑ": 1.1, "hole_density_of_states_mass_mₑ": 2.7, "effective_density_of_valence_states_at_300_K_per_cm3": 1.1e+20, "valence_top_at": "near k = (0.4, 0.52, −0.59)", "distance_to_the_next_valence_band_eV": 0.07}, "structure": {"cell": {"a": 4.39, "b": 4.371, "c": 13.678, "alpha": 91.93, "beta": 102.58, "gamma": 85.82}, "sites": [["Ag", "2i", 0.2301, 0.2267, -0.0007], ["S", "2i", 0.0784, 0.8788, 0.7049], ["S", "2i", 0.2812, 0.389, 0.3606], ["S", "2i", 0.3331, 0.9135, 0.5952], ["Br", "2i", 0.354, 0.7333, 0.1234]], "relaxed_in": "r²SCAN+rVV10", "starting_structure": "a calculated one from the Alexandria database"}, "ground_state": {"method": "r²SCAN+rVV10", "program": "dft", "energy_above_hull_meV_per_atom": 56, "magnetic_order": "none"}, "notes_on_the_results": {"notes": ["Electrons, whose edge lies at Γ: 0.55 mₑ at 19° from [110], 0.77 at 20° from [1−10] and 94 normal to the ab plane, with a harmonic mean of 0.96. Within the layers the mass runs from 0.55 mₑ at 19° from [110] to 0.77 at 20° from [1−10], with a harmonic mean of 0.64. Their density-of-states mass, with all bands and valleys, is 1.60 mₑ. At the edge's own wavevector, the next band lies 1.66 eV higher. Among the states within 0.1 eV of the edge, that vertical distance falls to about 1.31 eV.", "The remaining notes are on the crystal's structure and ground state.", "The crystal's relaxation moved far from the starting structure."]}, "run_times": {"this_property": ["r²SCAN+rVV10 single point with band energies, 5 runs (10 atoms, 48 k-points): from 11 s (bands at 286 k-points) to 32 s (bands at 320 k-points) on 16 vCPUs (Intel Xeon), summing to 84 s.", "r²SCAN+rVV10 single point with band energies (10 atoms, 48 k-points, bands at 1 k-point): 15 s on 4 vCPUs (Intel Xeon).", "BoltzTraP2, band interpolation and Boltzmann transport (10 atoms, 3 bands, 623 irreducible k-points): 9 s on 4 vCPUs (AMD EPYC).", "Together these used 24 vCPU-minutes."]}}